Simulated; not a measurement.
{"formula": "K2ReH9", "space_group": "P-62m", "property": "dielectric response", "method": {"name": "r²SCAN perturbation theory, at 0 K", "program": "dft", "known_error": "In our tests against measurements, in r²SCAN, electronic permittivities under 5, in transition metals' compounds, were typically 10% off (4 crystals), and static ones under 20 were 4% off (85, mostly measured at room temperature)."}, "notes": ["The indices and the reflectance, at normal incidence, hold well below the gap and above the vibrations, and the polarisability is by Clausius and Mossotti's relation. A single permittivity is a mean over directions, and the single index and the reflectance follow from the mean electronic permittivity. The principal indices are listed lowest first, and the birefringence is their spread.", "Tensors have x along a and y in the plane of a and b, and a Born tensor is that of the atom at its site's listed position, with a row for each direction of the field. An element's sites are numbered in the structure's order.", "The listed frequencies are harmonic, at Γ and transverse, with each degenerate set given once. Stability away from Γ wasn't calculated.", "The static permittivity is for a cell that keeps its shape, so it leaves out any part from a piezoelectric strain.", "The values leave out spin–orbit coupling.", "The remaining notes are on the crystal's structure and ground state.", "The gap in r²SCAN is typically 20 to 30% too narrow, by our tests.", "With spin–orbit coupling a gap in r²SCAN is usually too narrow, so it needn't be nearer the real one than the gap without."], "values": {"static_permittivity": 6.93, "electronic_permittivity": 2.69, "ionic_permittivity": 4.24, "refractive_index": 1.64, "principal_refractive_indices": [1.637, 1.641, 1.641], "birefringence": 0.003, "reflectance_below_the_gap": 0.059, "electronic_polarisability_Å3_per_formula_unit": 12.4, "static_permittivity_tensor": [[6.73, 0, 0], [0, 6.73, 0], [0, 0, 7.31]], "electronic_permittivity_tensor": [[2.69, 0, 0], [0, 2.69, 0], [0, 0, 2.68]], "born_charges_e": [{"site": "K1", "mean": 1.2, "tensor": [[1.07, 0, 0], [0, 1.27, 0], [0, 0, 1.26]]}, {"site": "K2", "mean": 1.09, "tensor": [[1.22, 0, 0], [0, 1.05, 0], [0, 0, 1.0]]}, {"site": "Re1", "mean": -1.24, "tensor": [[-1.31, 0, 0], [0, -1.31, 0], [0, 0, -1.1]]}, {"site": "Re2", "mean": -1.27, "tensor": [[-1.42, -0.04, 0], [0.04, -1.42, 0], [0, 0, -0.98]]}, {"site": "H1", "mean": -0.05, "tensor": [[-0.52, 0, 0], [0, 0.21, 0], [0, 0, 0.18]]}, {"site": "H2", "mean": -0.15, "tensor": [[-0.28, 0, -0.4], [0, 0.13, 0], [-0.42, 0, -0.29]]}, {"site": "H3", "mean": -0.03, "tensor": [[-0.07, -0.34, 0], [-0.3, -0.21, 0], [0, 0, 0.18]]}, {"site": "H4", "mean": -0.15, "tensor": [[-0.3, 0.08, -0.41], [0.07, 0.13, 0.08], [-0.42, 0.07, -0.3]]}], "infrared_active_frequencies_cm-1": [57, 64, 73, 77, 90, 93, 129, 133, 133, 395, 461, 469, 765, 768, 771, 788, 798, 798, 952, 960, 1027, 1029, 1030, 1845, 1884, 1893, 1901, 1924, 2012, 2013, 2033], "permittivity_that_each_adds": [0.19, 0.28, 0.31, 0.35, 1.04, 0.92, 0.01, 0.64, 0.2, 0.01, 0.01, 0.01, 0.07, 0.07, 0.0, 0.0, 0.0, 0.01, 0.0, 0.0, 0.0, 0.0, 0.0, 0.03, 0.04, 0.01, 0.01, 0.01, 0.0, 0.0, 0.0], "other_optical_frequencies_cm-1": [45, 82, 84, 91, 109, 131, 157, 207, 219, 306, 334, 335, 337, 764, 797, 861, 862, 866, 870, 958, 961, 965, 981, 1012, 1033, 1033, 1041, 1043, 1074, 1841, 1925, 1927, 1963, 1964, 1976, 1983, 2066, 2069, 2079], "highest_polar_longitudinal_frequency_cm-1": 2034}, "structure": {"cell": {"a": 9.508, "c": 5.516}, "sites": [["K", "3f", 0.408, 0, 0], ["K", "3g", 0.7372, 0, 0.5], ["Re", "1a", 0, 0, 0], ["Re", "2d", "1/3", "2/3", 0.5], ["H", "3f", 0.8241, 0, 0], ["H", "6i", 0.1271, 0, 0.2155], ["H", "6k", 0.1435, 0.51, 0.5], ["H", "12l", 0.2228, 0.6909, 0.2786]], "relaxed_in": "r²SCAN", "starting_structure": "a measured one from the Crystallography Open Database"}, "measured": ["The measured highest Raman-active phonon that isn't an LO mode is 1994 cm⁻¹, at room temperature, by Raman spectroscopy, on a powder (Wanene, thesis, 2011).", "A measured frequency includes anharmonicity, which a harmonic one leaves out, and a mode that the measurement doesn't see can lie higher."], "ground_state": {"method": "r²SCAN", "program": "dft", "energy_above_hull_meV_per_atom": 0, "magnetic_order": "none"}, "notes_on_the_results": {"notes": ["Of the 4.24 that the ions add to the mean permittivity, 1.04 comes from the vibration at 90 cm⁻¹ (kinetic energy 83% K and 17% Re), 0.92 from that at 93 cm⁻¹ (84% K and 15% Re) and 0.64 from that at 133 cm⁻¹ (85% K and 14% Re). The lowest vibration that adds 0.1 or more is at 57 cm⁻¹ (87% Re), and adds 0.19. The polar vibrations' mean frequency, weighted by what each adds and taken over inverse squares, is 90 cm⁻¹.", "The lowest optical vibration's kinetic energy is 96% Re, and the highest one's 100% H."]}, "run_times": {"this_property": ["r²SCAN DFPT Γ-point phonons, permittivity and Born charges with their ground state (36 atoms, 36 k-points, further k-points of its own for the field's response): 45 s on 16 vCPUs (AMD EPYC)."]}}